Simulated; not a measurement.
{"formula": "LaRu2CP", "space_group": "Cmcm", "property": "band gap", "method": {"name": "HSE06, without phonons or spin–orbit coupling", "program": "dft", "known_error": "In our tests HSE06 closed several narrow gaps, of up to 0.3 eV, and an optical one of 0.75 eV. A zero can also be false where the real crystal has a lower symmetry."}, "values": {"band_gap_eV": 0.0}, "structure": {"cell": {"a": 3.974, "b": 10.979, "c": 7.164}, "sites": [["La", "4c", 0, 0.4515, 0.25], ["Ru", "8f", 0, 0.1668, 0.0547], ["C", "4a", 0, 0, 0], ["P", "4c", 0, 0.729, 0.25]], "relaxed_in": "r²SCAN", "starting_structure": "a calculated one, made by putting other elements into a structure from the Materials Project or the Crystallography Open Database and relaxing it with the learned potential PET-OMat"}, "ground_state": {"method": "r²SCAN", "program": "dft", "energy_above_hull_meV_per_atom": 16, "band_gap_eV": 0.0, "magnetic_order": "none"}, "run_times": {"this_property": ["HSE06 single point with band energies (10 atoms, 96 k-points, bands at 9 k-points): 23 s on 16 vCPUs (AMD EPYC)."]}}